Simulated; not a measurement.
{"material": "amorphous SiO₂/largely crystalline HfO₂ with an oxide layer of 50% Lu and 50% V", "family": "dipole layers between amorphous silica and largely crystalline hafnia", "design": {"dopant": "V", "codopant": "Lu", "share": 50}, "added_cations_1e14_per_cm2": {"Lu": 3.63, "V": 3.63}, "method": "Learned potentials made this structure. NEP89 quenched the two films, and PET-MAD relaxed them, and then, with every mass set to 25 u, melted the middle of the stack at 5000 K, held it at 3200 K for 4.5 ps, cooled it to 1400 K in 9 ps and then to 100 K, and relaxed it. r²SCAN at 500 eV (PAW, Γ point, dipole correction) then relaxed it for up to 12 steps, towards 0.12 eV/Å. Atoms tagged 0 stayed where the potentials put them, and those tagged 2 moved as one body. The undoped stacks' and crystalline oxides' values were calculated beforehand in the DFT code, with the same PAW files. A threshold shift is the vacuum step of a blank, which is the same stack with a layer of HfO₂, less this stack's.", "check_against_measurements": "This method missed its check: for six elements, differences between mean shifts were 0.32 V off, where 0.25 was allowed and predicting no change gives 0.44. That supports a large change's direction, and not its size. The other quantities are unchecked. No measured shift was compared for Lu. No measured shift was compared for V.", "limits": "There is no silicon channel, gate metal or fixed charge, and the layer was put at the interface by hand. The potentials have no explicit long-range electrostatics. PET-MAD's energies favour large dipoles more than r²SCAN's do, so it probably exaggerates differences between layers. The slab's free faces can set its gap. The melt's height is fixed by an assumed volume for each oxide, which the added thickness mostly repeats.", "note": "This is one small glass. Its step scatters from glass to glass by 0.6 to 1.2 V, depending on the layer, so only the mean of many is a prediction. A state's shares are as the DFT code divides it among the atoms, and another division would give other shares.", "zero_of_the_shifts": "The blank only adds HfO₂ to HfO₂, which should shift nothing, yet its vacuum step lies 0.26 ± 0.05 V from that of the stack with no layer, for an unknown cause. So the zero of these shifts is unsure by about that much, and those from the blank were mostly more negative than the measured ones. This layer's mean shift is negative from the blank and positive from the stack with no layer, so the calculation doesn't show which way it moves a threshold.", "threshold_shift_of_all_cells_V": {"mean": -0.132, "standard_error": 0.076, "cells": 128, "mean_from_the_stack_with_no_layer": 0.132}, "r2SCAN": {"vacuum_step_hafnia_less_silica_eV": 0.178, "slab_gap_eV": 2.373, "highest_filled_state_shares": {"Si": 0.0, "O": 0.96, "Hf": 0.04, "Lu": 0.0, "V": 0.0}, "lowest_empty_state_shares": {"Si": 0.0, "O": 0.28, "Hf": 0.02, "Lu": 0.02, "V": 0.68}, "threshold_shift_V": -2.03, "largest_force_left_eV_per_angstrom": 0.098, "dopants": {"Lu": {"effective_coordination_number": 5.49, "oxygen_bond_angstrom": 2.219, "share_of_its_oxygens_on_Si": 0.24, "share_of_its_oxygens_on_Hf": 0.41}, "V": {"effective_coordination_number": 3.83, "oxygen_bond_angstrom": 1.716, "share_of_its_oxygens_on_Si": 0.0, "share_of_its_oxygens_on_Hf": 0.56}}, "Si_O_Si_bridges": 45, "oxygens_on_one_Si": 5, "O_O_bonds": 0}, "structure_from_the_learned_potentials": {"cell_angstrom": [10.5, 10.5, 30.0], "elements": "Si Si Si O O O O O Si O O O O O O O O O Si O Si O O O Si O O O O O Si O Si O O Si Si O Si Si Si O O O Si O O O Si O O Si O Si Si O O O O O O O O Si O O O Si Si O Si Si Hf O O Hf Hf O Hf O O O O O O Hf O Hf O Hf Hf O O Hf Hf O O O O Hf O O Hf O O O O Hf Hf Hf O Hf O O O O O Hf O O O O O Hf O Hf Hf O Hf O O O Hf O Hf O O O O O Hf O O O O Lu V O Lu O O V O O Lu V V Lu O O O O O O O O O O", "tags": "101000110010010110110100101010110101100011110110011011010001100101011000122122212221121222221212122211121121112211112121112121221111222221211121111111111111111111111111", "positions_angstrom": [[4.625, 8.358, 11.642], [5.356, 6.507, 6.093], [5.434, 1.822, 9.394], [4.18, 5.397, 5.932], [1.628, 4.806, 5.86], [1.114, 8.47, 8.027], [5.132, 4.155, 12.726], [6.983, 5.52, 11.506], [8.049, 5.33, 6.305], [6.78, 2.412, 8.758], [9.426, 1.682, 12.917], [6.089, 2.103, 6.241], [2.906, 4.525, 8.156], [3.435, 2.168, 12.841], [0.042, 10.028, 6.228], [7.971, 3.128, 11.334], [4.866, 6.859, 12.302], [6.75, 5.894, 5.5], [3.138, 5.535, 9.438], [5.561, 9.429, 12.453], [1.043, 8.726, 6.435], [5.221, 8.204, 10.104], [2.514, 9.02, 5.876], [9.442, 9.755, 8.561], [0.538, 1.96, 9.622], [4.476, 9.098, 7.779], [3.06, 8.806, 11.722], [7.927, 3.803, 6.813], [1.541, 0.488, 12.449], [8.487, 1.21, 7.01], [8.331, 4.68, 11.191], [2.022, 1.722, 10.299], [0.017, 8.71, 9.185], [9.896, 4.923, 11.833], [3.513, 2.834, 6.219], [2.184, 1.875, 11.924], [8.66, 1.68, 11.517], [0.571, 7.324, 5.774], [4.574, 1.642, 6.592], [4.758, 7.742, 8.613], [4.839, 2.71, 13.448], [9.772, 1.342, 10.4], [5.006, 1.76, 10.84], [5.937, 1.511, 13.362], [0.358, 5.767, 6.213], [0.39, 3.567, 9.723], [0.849, 9.324, 10.421], [5.62, 6.753, 7.676], [9.351, 6.058, 8.739], [1.901, 5.442, 10.546], [8.678, 4.952, 9.653], [4.083, 9.208, 6.198], [4.5, 5.17, 10.31], [0.761, 4.394, 11.053], [9.804, 0.37, 7.432], [9.734, 7.359, 9.607], [4.896, 7.964, 5.474], [0.142, 5.61, 7.834], [4.504, 1.344, 8.197], [7.496, 0.551, 11.422], [1.272, 3.296, 12.214], [0.369, 1.413, 8.137], [4.37, 0.25, 5.774], [5.364, 5.398, 11.72], [9.456, 5.36, 5.478], [0.458, 8.834, 12.963], [3.315, 7.041, 8.779], [1.513, 9.385, 11.919], [6.611, 0.17, 12.746], [8.207, 6.273, 7.625], [3.06, 4.377, 6.533], [7.349, 2.369, 7.222], [4.934, 8.401, 20.684], [9.904, 5.147, 24.47], [6.407, 7.954, 24.525], [8.214, 2.415, 20.252], [1.158, 9.105, 24.094], [9.906, 10.397, 24.471], [8.155, 3.855, 24.099], [6.359, 7.013, 21.058], [1.156, 7.635, 22.704], [1.154, 5.111, 22.512], [2.905, 5.148, 24.466], [4.15, 2.158, 18.438], [8.341, 6.998, 13.611], [2.906, 1.272, 22.996], [8.202, 3.663, 18.634], [8.158, 9.104, 24.099], [6.403, 2.705, 24.526], [6.405, 1.268, 23.001], [1.155, 3.855, 24.094], [8.153, 2.384, 22.712], [9.88, 5.728, 17.772], [2.907, 6.522, 22.996], [1.09, 7.659, 20.303], [4.664, 10.361, 22.513], [1.665, 6.464, 18.79], [2.907, 7.958, 24.521], [4.661, 5.112, 22.514], [4.656, 3.855, 24.096], [4.705, 7.424, 18.905], [2.772, 4.164, 20.362], [10.085, 10.439, 19.581], [8.156, 7.634, 22.71], [1.488, 9.412, 19.374], [3.039, 7.156, 20.888], [8.155, 5.108, 22.516], [1.122, 3.044, 20.321], [0.587, 2.085, 17.045], [4.546, 2.873, 20.343], [4.658, 7.636, 22.708], [9.904, 1.269, 22.998], [0.998, 1.404, 19.024], [9.923, 6.498, 20.679], [7.669, 6.454, 15.986], [10.07, 0.192, 17.356], [8.155, 10.359, 22.516], [1.242, 5.493, 16.919], [6.405, 5.145, 24.473], [9.782, 3.917, 20.473], [5.182, 4.525, 19.565], [8.354, 4.294, 14.176], [1.154, 10.361, 22.512], [3.499, 3.056, 16.641], [9.909, 7.957, 24.522], [2.855, 0.407, 18.784], [4.659, 9.105, 24.096], [1.154, 2.384, 22.705], [3.647, 5.728, 19.237], [9.186, 8.506, 18.488], [3.307, 4.898, 17.395], [9.982, 1.473, 20.95], [6.407, 6.519, 23.0], [4.656, 2.386, 22.706], [9.905, 6.52, 22.998], [6.406, 10.395, 24.475], [2.907, 10.398, 24.464], [7.684, 10.038, 13.803], [2.904, 2.708, 24.52], [8.351, 0.841, 19.136], [8.147, 7.793, 20.386], [6.333, 2.015, 20.857], [9.906, 2.707, 24.523], [7.816, 6.16, 19.232], [9.45, 8.76, 15.575], [9.916, 10.347, 14.01], [8.965, 9.39, 17.049], [4.413, 10.034, 19.615], [7.043, 8.23, 14.866], [9.862, 8.947, 20.868], [10.26, 1.699, 15.271], [9.089, 5.083, 19.109], [4.597, 2.981, 15.033], [6.716, 9.036, 19.718], [10.31, 3.436, 14.092], [8.702, 5.853, 14.793], [3.289, 8.468, 15.869], [5.512, 9.095, 17.865], [7.28, 9.588, 16.711], [2.79, 9.338, 14.628], [1.608, 3.615, 15.837], [2.378, 1.341, 16.848], [2.222, 7.116, 16.125], [2.856, 1.588, 20.766], [3.448, 9.556, 17.278], [10.428, 5.48, 15.187], [0.895, 3.71, 18.287], [5.054, 8.154, 15.766]]}, "structure_after_r2SCAN": {"cell_angstrom": [10.5, 10.5, 30.0], "elements": "Si Si Si O O O O O Si O O O O O O O O O Si O Si O O O Si O O O O O Si O Si O O Si Si O Si Si Si O O O Si O O O Si O O Si O Si Si O O O O O O O O Si O O O Si Si O Si Si Hf O O Hf Hf O Hf O O O O O O Hf O Hf O Hf Hf O O Hf Hf O O O O Hf O O Hf O O O O Hf Hf Hf O Hf O O O O O Hf O O O O O Hf O Hf Hf O Hf O O O Hf O Hf O O O O O Hf O O O O Lu V O Lu O O V O O Lu V V Lu O O O O O O O O O O", "tags": "101000110010010110110100101010110101100011110110011011010001100101011000122122212221121222221212122211121121112211112121112121221111222221211121111111111111111111111111", "positions_angstrom": [[4.622, 8.276, 11.633], [5.356, 6.507, 6.093], [5.43, 1.832, 9.393], [4.18, 5.397, 5.932], [1.628, 4.806, 5.86], [1.114, 8.47, 8.027], [5.149, 4.094, 12.779], [6.988, 5.385, 11.475], [8.049, 5.33, 6.305], [6.78, 2.412, 8.758], [9.466, 1.502, 12.935], [6.089, 2.103, 6.241], [2.906, 4.525, 8.156], [3.474, 2.124, 12.818], [0.042, 10.028, 6.228], [8.059, 3.033, 11.321], [4.916, 6.79, 12.297], [6.75, 5.894, 5.5], [3.142, 5.524, 9.449], [5.502, 9.403, 12.402], [1.043, 8.726, 6.435], [5.244, 8.156, 10.1], [2.514, 9.02, 5.876], [9.442, 9.755, 8.561], [0.557, 1.92, 9.635], [4.476, 9.098, 7.779], [3.044, 8.657, 11.675], [7.927, 3.803, 6.813], [1.666, 0.395, 12.421], [8.487, 1.21, 7.01], [8.37, 4.596, 11.178], [2.053, 1.677, 10.273], [0.017, 8.71, 9.185], [9.912, 4.87, 11.827], [3.513, 2.834, 6.219], [2.237, 1.804, 11.899], [8.7, 1.568, 11.539], [0.571, 7.324, 5.774], [4.574, 1.642, 6.592], [4.758, 7.742, 8.613], [4.87, 2.623, 13.473], [9.814, 1.261, 10.41], [5.021, 1.791, 10.84], [5.977, 1.433, 13.349], [0.358, 5.767, 6.213], [0.397, 3.521, 9.738], [0.848, 9.296, 10.424], [5.62, 6.753, 7.676], [9.351, 6.058, 8.739], [1.905, 5.396, 10.549], [8.7, 4.928, 9.641], [4.083, 9.208, 6.198], [4.495, 5.12, 10.318], [0.777, 4.336, 11.076], [9.804, 0.37, 7.432], [9.726, 7.361, 9.595], [4.896, 7.964, 5.474], [0.142, 5.61, 7.834], [4.504, 1.344, 8.197], [7.52, 0.454, 11.437], [1.289, 3.204, 12.206], [0.369, 1.413, 8.137], [4.37, 0.25, 5.774], [5.376, 5.308, 11.731], [9.456, 5.36, 5.478], [0.468, 8.773, 12.957], [3.315, 7.041, 8.779], [1.535, 9.309, 11.919], [6.608, 0.066, 12.747], [8.207, 6.273, 7.625], [3.06, 4.377, 6.533], [7.349, 2.369, 7.222], [4.93, 7.93, 20.711], [9.902, 4.602, 24.473], [6.405, 7.408, 24.529], [8.218, 1.901, 20.24], [1.155, 8.56, 24.098], [9.904, 9.851, 24.474], [8.152, 3.309, 24.102], [6.354, 6.526, 21.066], [1.154, 7.09, 22.707], [1.152, 4.565, 22.515], [2.902, 4.602, 24.469], [4.138, 1.72, 18.454], [8.35, 6.709, 13.608], [2.904, 0.726, 22.999], [8.238, 3.151, 18.622], [8.156, 8.558, 24.102], [6.4, 2.159, 24.53], [6.403, 0.722, 23.004], [1.153, 3.31, 24.097], [8.151, 1.838, 22.716], [9.888, 5.206, 17.76], [2.904, 5.976, 22.999], [1.091, 7.198, 20.334], [4.662, 9.815, 22.516], [1.66, 6.042, 18.802], [2.904, 7.412, 24.524], [4.659, 4.566, 22.517], [4.654, 3.309, 24.099], [4.692, 6.952, 18.925], [2.789, 3.695, 20.421], [10.114, 9.955, 19.582], [8.154, 7.089, 22.713], [1.501, 8.947, 19.382], [3.041, 6.664, 20.906], [8.153, 4.562, 22.519], [1.147, 2.565, 20.373], [0.584, 1.702, 17.101], [4.553, 2.408, 20.374], [4.656, 7.09, 22.711], [9.901, 0.723, 23.002], [1.001, 0.95, 19.038], [9.934, 5.994, 20.664], [7.7, 6.191, 16.0], [10.098, -0.218, 17.334], [8.153, 9.813, 22.519], [1.28, 5.126, 16.949], [6.403, 4.6, 24.476], [9.786, 3.408, 20.478], [5.192, 4.052, 19.581], [8.397, 4.018, 14.233], [1.152, 9.815, 22.515], [3.494, 2.67, 16.683], [9.907, 7.411, 24.525], [2.862, -0.042, 18.78], [4.657, 8.56, 24.1], [1.151, 1.838, 22.708], [3.656, 5.256, 19.286], [9.161, 8.081, 18.435], [3.31, 4.495, 17.427], [9.974, 0.951, 20.957], [6.405, 5.973, 23.003], [4.654, 1.84, 22.71], [9.903, 5.974, 23.001], [6.404, 9.85, 24.478], [2.905, 9.852, 24.468], [7.625, 9.846, 13.799], [2.902, 2.162, 24.523], [8.368, 0.342, 19.108], [8.138, 7.289, 20.394], [6.339, 1.525, 20.852], [9.904, 2.161, 24.526], [7.832, 5.656, 19.24], [9.354, 8.465, 15.531], [9.822, 10.144, 14.076], [8.917, 9.047, 17.062], [4.408, 9.556, 19.613], [7.071, 7.956, 14.857], [9.857, 8.446, 20.845], [10.2, 1.422, 15.327], [9.111, 4.581, 19.12], [4.593, 2.785, 15.062], [6.716, 8.544, 19.734], [10.377, 3.18, 14.183], [8.743, 5.587, 14.817], [3.338, 8.068, 15.836], [5.509, 8.618, 17.894], [7.232, 9.272, 16.722], [2.888, 8.917, 14.558], [1.592, 3.255, 15.866], [2.363, 0.954, 16.841], [2.264, 6.728, 16.111], [2.857, 1.101, 20.773], [3.461, 9.145, 17.249], [10.475, 5.229, 15.186], [0.989, 3.276, 18.347], [5.092, 7.735, 15.759]]}, "run_times": ["melt and quench of 2 cells with the learned potential PET-MAD, 64 runs (168 atoms): 2,407 to 5,410 s each on 4 vCPUs (AMD EPYC, Intel Xeon).", "r²SCAN relaxation, 128 runs (168 atoms): 108 to 1,601 s each on 16 vCPUs (AMD EPYC, Intel Xeon).", "HSE06 single point, 4 runs (168 atoms): 664 to 1,218 s each on 16 vCPUs (AMD EPYC, Intel Xeon)."]}